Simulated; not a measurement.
{"formula": "TlInSe2", "space_group": "I4/mcm", "property": "relaxed structure and ground state", "method": {"name": "revPBE", "program": "dft", "in_general": "The crystal is relaxed with density functional theory in a plane-wave PAW code, using revPBE, a GGA functional, with spin. DFT starts from a learned potential's guess (PET-MAD or PET-OMat) where that lies near the starting structure, and from the starting structure too where the guess goes far. A few collinear magnetic orders are tried wherever a moment survives, and the relaxation keeps the starting symmetry unless such an order lowers it. All this is at 0 K, for perfectly ordered crystals, without zero-point energy, spin–orbit coupling, a Hubbard U or long-range dispersion forces.", "caveats": ["Spin–orbit coupling, which is left out, may narrow or close this gap. In our tests on 202 insulators with thallium, pooled over methods from PBE and r²SCAN to hybrids and G₀W₀, it took 0.15 eV off the gap in the median, and up to 1.0."]}, "values": {"volume_Å3_per_atom": 31.66, "density_g_per_cm3": 6.26, "formation_energy_eV_per_atom": -0.514, "band_gap_eV": 0.93, "least_direct_gap_eV": 0.93, "magnetic_order": "none"}, "structure": {"cell": {"a": 8.473, "c": 7.057}, "sites": [["Tl", "4a", 0, 0, 0.25], ["In", "4b", 0, 0.5, 0.25], ["Se", "8h", 0.1665, 0.6665, 0]], "relaxed_in": "revPBE", "starting_structure": "a measured one from the Crystallography Open Database", "before_relaxation": {"space_group": "I4/mcm", "cell": {"a": 8.064, "c": 6.833}, "sites": [["Tl", "4a", 0, 0, 0.25], ["In", "4b", 0, 0.5, 0.25], ["Se", "8h", 0.174, 0.674, 0]]}}, "measured": ["Measured at an unlisted temperature: a = 8.064 Å and c = 6.833 Å (Banys et al., Materials Letters 9, 269, 1990; COD 1537727). The relaxed volume is 14.0% larger. In the measured cell, the relaxed fractional coordinates put every atom within 0.09 Å of its measured place."], "notes_on_the_results": {"notes": ["Relaxed TlInSe₂: space group I4/mcm, 8 atoms in the primitive cell, 31.66 Å³ per atom, 6.26 g/cm³", "Neighbours: Tl has 2 Tl at 3.53 Å (180° apart). In has 4 Se at 2.66 Å [InSe₄ tetrahedron, angles 97 to 116°]. Se has 2 In at 2.66 Å (83° apart). The shortest In–In distance is 3.53 Å.", "The strongest bonds, judged by their lengths, form chains, and the shortest contact between those is Tl–Se at 3.62 Å.", "Formation energy: −0.514 eV per atom, from hcp Tl (space group P6_3/mmc), tetragonal In (space group I4/mmm) and trigonal Se (space group P3_121).", "Magnetism: no moments survive from a start with parallel spins.", "Band gap (revPBE): 0.93 eV, direct, at the zone-boundary point k = (1, 0, 0). Spin–orbit coupling, which is left out, may narrow or close this gap. In our tests on 202 insulators with thallium, pooled over methods from PBE and r²SCAN to hybrids and G₀W₀, it took 0.15 eV off the gap in the median, and up to 1.0. Here k is in the reciprocal axes of the conventional cell."]}, "run_times": {"this_calculation": ["revPBE single point (8 atoms, 45 k-points, spin-polarised): 11 s on 4 vCPUs (Intel Xeon).", "revPBE relaxation, 2 runs (8 atoms): 37 s (192 k-points, 4 steps) and 49 s (45 k-points, 9 steps) on 4 vCPUs (Intel Xeon).", "revPBE single point with band energies, 2 runs (8 atoms, 5×5×5 k-mesh): 7 s (bands at 3 k-points) and 22 s (bands at 59 k-points) on 4 vCPUs (Intel Xeon).", "Together these used 8.4 vCPU-minutes."]}}